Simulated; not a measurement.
{"subject": "Diffusion of one C adatom on bare RuO₂(110)", "series": ["Adatoms on bare RuO₂(110), in which the adatom changes", "C adatoms on bare faces of compounds and semiconductors, in which the substrate changes"], "substrate": "The cell has Ru₃₆O₇₂ and one adatom, in 11.25 × 11.25 Å at 112°, and is 24.3 Å high. The slab was cut from the bulk crystal, with 3 trilayers. The lowest is held at the bulk's places. Its lattice constants are r²SCAN+rVV10's. This slab's lowest state is magnetic in r²SCAN+rVV10, and more weakly so in RPBE, which wasn't checked against a measurement. In rev-vdW-DF2 the slab's moments of over 0.3 μB are all parallel. The clean slab was relaxed in each semilocal method, also from one random shake, which found nothing lower by over 0.02 eV.", "method": {"rev-vdW-DF2": "Plane-wave PAW in the DFT code, with a cutoff of 510 eV (the middle of a smooth one), 3 × 3 k-points centred on Γ, Gaussian smearing of 0.15 eV extrapolated to zero, and a dipole correction. Spin is collinear, with a free moment. Each site and saddle is converged to 0.03 eV/Å on DFT's own forces, and each saddle's DFT curvature along its path is negative or nearly zero, unless a doubt says otherwise. Forces had an SCF tolerance of 1e-6 eV an atom, which is looser than the default. Each energy had the default, and the program's search for lower electronic states. In a magnetic slab that search keeps the order of the slab's moments.", "r²SCAN+rVV10": "Converged in the same way in the same cell, with a cutoff of 570 eV. rev-vdW-DF2's points didn't give its barriers, so it had a search of its own, from those paths.", "RPBE": "Converged in the same way in the same cell, with a cutoff of 510 eV. rev-vdW-DF2's points didn't give its barriers, so it had a search of its own, from those paths.", "search": "The learned potential PET-MAD-S v1.6.0 and then PET-OMAD-S v1.0.0, corrected to this case's 74 rev-vdW-DF2 points, proposed the structures. From 11 unlike places it found 4 sites and traced 10 paths between sites. Exchange with the surface's atoms isn't covered. Every energy here is DFT's, but which sites a saddle joins, and the stability of each point in other directions, rest on that corrected potential.", "left_out": "The energies have no zero-point or thermal part, and no spin–orbit coupling. The cell is neutral, and the surface has no defects but those named."}, "known_errors": ["Against 87 measured barriers on flat faces, mostly of metals, r²SCAN+rVV10's median error is 26% (0.08 eV), more often too high than too low, which misses our mark of 20%. Between cases that share an adatom or a substrate and differ by over 0.1 eV, it has the right order in 169 of 186 pairs, with a mean error of 47% of the mean difference. The measurements have errors too, and those of different laboratories sometimes differ severalfold. Only 9 of them aren't on metals (Ge(001), Si(001), TiO2(110), graphene), and there the median error is 31% (0.09 eV), or 26% in PBEsol.", "Against 26 measured adsorption energies of metal atoms, nearly all on metals, r²SCAN+rVV10's median error is 26% (0.53 eV; always guessing the measured median gives 15%), and it binds too strongly in 21. That misses our mark of 10%.", "A harder search from other starts, begun on another potential, was made for 19 random cases of this sort (4 slower ones, on the less symmetric faces above all, had not ended, and may do worse). It changed 1 of 18 barriers by over 0.03 eV (+0.12 eV), and 3 more had a value in only one of the searches. Rearranged structures are only met by chance, and it met one over 0.1 eV below the usual search's lowest in 4 of those cases. In one its lowest site was 0.1 eV (3%) lower.", "Thicker or wider slabs of this sort weren't tried with an adatom."], "meanings": "An adsorption energy is from the clean slab and the free atom, and is negative where the atom binds. A barrier for hopping is the highest saddle on the lowest route that was found from the adatom's lowest site to a copy of it, less that site's energy. A structure counts as rearranged, and not as a site, if an atom of the slab has left its place, or if the adatom lies over 2 Å below where it would touch the slab from above (by covalent radii).", "doubts": ["Some of these results are doubtful; see the notes after them."], "energies_eV": {"barrier for hopping, in the easiest direction": {"r²SCAN+rVV10": 2.174}, "adsorption energy": {"rev-vdW-DF2": -6.011, "r²SCAN+rVV10": -5.868, "RPBE": -5.552}, "adsorption energy in the rearranged structure": {"rev-vdW-DF2": -7.87}}, "not_found": ["rev-vdW-DF2 has no barrier for hopping in the easiest direction, as it didn't converge on a saddle at the top of the path.", "RPBE has no barrier for hopping in the easiest direction, as it didn't converge on a saddle at the top of the path.", "rev-vdW-DF2 has no barrier for hopping in any other direction, as the paths that were tried lead down into a rearranged structure.", "RPBE has no barrier for hopping in any other direction, as the paths that were tried lead down into a rearranged structure.", "The barrier for hopping in any other direction isn't given in r²SCAN+rVV10, as r²SCAN+rVV10's lowest route runs below the site from which it starts, by 0.58 eV on the corrected potential, so the atom may be trapped on the way. That route's top lies 2.17 eV above the site."], "agreement_between_methods": ["The adsorption energy spans 0.459 eV among these 3 methods, or 8% of their mean size.", "They agree on the sign of each energy that more than one of them gives."], "sites_and_saddles_in_rev-vdW-DF2": {"lowest site": {"nearest_neighbours_A": "1 O at 1.29, 1 O at 1.44, 1 Ru at 1.93", "height_over_the_clean_slab's_outermost_atom_A": 0.02, "most_displaced_atom_of_the_slab": "O, by 0.66 Å", "adatom's_Bader_charge_e": 0.96, "adatom's_Hirshfeld_moment_muB_along_the_top_layer's": 0.0, "change_in_the_work_function_eV": 0.04, "atoms_around_the_adatom_A": "C 0.00 0.00 0.00; O -0.40 -1.20 0.23; O -0.92 0.65 -0.89; Ru 1.21 0.82 -1.25; O 1.82 -1.09 -1.33; Ru -2.08 -0.98 -1.19; O 0.53 2.69 -1.12; Ru 0.71 -2.65 -1.18; O -0.65 -1.77 -2.40; Ru -1.43 2.61 -1.29; O -3.31 -0.06 -0.08; O 3.15 0.90 -1.14; O 1.20 0.87 -3.21; O 1.99 -3.53 -0.06; O -3.27 -0.07 -2.44; Ru 3.74 -0.95 -1.39; O -3.03 -2.61 -1.21"}, "other site 1": {"energy_over_the_lowest_site_eV": 0.047, "nearest_neighbours_A": "1 O at 1.15", "height_over_the_clean_slab's_outermost_atom_A": 1.95, "most_displaced_atom_of_the_slab": "O, by 0.89 Å", "adatom's_Bader_charge_e": 1.14, "adatom's_Hirshfeld_moment_muB_along_the_top_layer's": 0.01, "change_in_the_work_function_eV": -0.38, "atoms_around_the_adatom_A": "C 0.00 0.00 0.00; O 0.10 -0.08 -1.14; Ru 1.09 -0.75 -3.06; O 2.37 -1.62 -1.93; Ru -1.53 1.02 -3.15; O 2.16 0.88 -3.09; O -0.04 -2.35 -3.09; O -2.80 1.88 -1.99; O -0.40 2.61 -3.12; O -2.58 -0.61 -3.12"}, "rearranged structure": {"energy_over_the_lowest_site_eV": -1.859, "nearest_neighbours_A": "1 O at 1.17, 2 Ru at 2.11", "height_over_the_clean_slab's_outermost_atom_A": 0.44, "most_displaced_atom_of_the_slab": "O, by 1.61 Å, with its neighbours 1 C at 1.17 Å", "adatom's_Bader_charge_e": 0.78, "adatom's_Hirshfeld_moment_muB_along_the_top_layer's": 0.01, "change_in_the_work_function_eV": 0.14, "atoms_around_the_adatom_A": "C 0.00 0.00 0.00; O 0.00 0.00 1.17; Ru -1.18 0.80 -1.56; Ru 1.18 -0.80 -1.56; O 0.00 0.00 -2.90; O -0.15 2.48 -1.61; O 2.36 0.77 -1.61; O -2.36 -0.78 -1.61; O 0.15 -2.48 -1.61; O -2.53 1.71 -0.45; O 2.53 -1.72 -0.45; Ru 1.79 2.64 -1.77; Ru -1.79 -2.64 -1.77"}}, "in_the_other_searches": {"r²SCAN+rVV10": {"lowest site": {"nearest_neighbours_A": "1 O at 1.28, 1 O at 1.41, 1 Ru at 1.92", "size_of_the_adatom's_moment_muB": 0.09}, "saddle of the easiest hop": {"nearest_neighbours_A": "1 Ru at 1.73", "size_of_the_adatom's_moment_muB": 0.13}}, "RPBE": {"lowest site": {"nearest_neighbours_A": "1 O at 1.28, 1 O at 1.46, 1 Ru at 1.93", "size_of_the_adatom's_moment_muB": 0.0}}}, "clean_surface": {"work_function_eV": {"rev-vdW-DF2": 5.67, "r²SCAN+rVV10": 5.67, "RPBE": 5.34}, "top_layer's_d_band_centre_from_the_Fermi_level_eV": {"rev-vdW-DF2": {"Ru": -1.2}}, "largest_Hirshfeld_moment_of_an_atom_muB": {"rev-vdW-DF2": 0.47, "r²SCAN+rVV10": 1.47, "RPBE": 0.63}}, "free_atom": {"moment_muB": {"rev-vdW-DF2": 2.0, "r²SCAN+rVV10": 2.0, "RPBE": 2.0}}, "notes_on_the_results": {"doubts": ["RPBE converged on a lower minimum than the one given, which the search's last paths don't include, so it may have missed a lower site.", "The search met a structure in which the atom has gone beneath the surface, or displaced or reacted with its atoms, and which is 1.86 eV lower in rev-vdW-DF2, 1.79 eV lower in r²SCAN+rVV10 and 2.18 eV lower in RPBE. So any barriers are those of a metastable adatom, and the barrier to that structure, which wasn't calculated, may be lower.", "In rev-vdW-DF2, r²SCAN+rVV10 and RPBE a path between sites that is lower than the hop leads down into a rearranged structure, on the corrected potential. It wasn't counted as a hop, so the atom may well sink or react before it hops, and no rates are given."]}, "run_times": ["r²SCAN+rVV10 relaxation of a clean slab (108 atoms): 1,003 s on 16 vCPUs (AMD EPYC).", "rev-vdW-DF2 relaxation of a clean slab, 2 runs (108 atoms): 111 to 1,212 s each on 16 vCPUs (AMD EPYC).", "search for sites and paths on the learned potential PET-MAD-S v1.6.0 (109 atoms): 2,314 s on 8 vCPUs (AMD EPYC).", "rev-vdW-DF2 single points that steer the search in the DFT code, 9 runs (109 atoms): 221 to 621 s each on 16 vCPUs (AMD EPYC, Intel Xeon, Intel Xeon 6975P-C).", "search for sites and paths on the learned potential PET-OMAD-S v1.0.0, corrected to the DFT points so far (109 atoms): 2,224 s on 16 vCPUs (AMD EPYC).", "search for sites and paths on the learned potential PET-OMAD-S v1.0.0, corrected to the DFT points so far, 24 runs (109 atoms): 1,810 to 7,149 s each on 8 vCPUs (AMD EPYC, Intel Xeon).", "rev-vdW-DF2 points that settle a minimum, and its search for lower states, in the DFT code, 3 runs (109 atoms): 682 to 3,732 s each on 16 vCPUs (Intel Xeon).", "rev-vdW-DF2 points that settle a saddle, and its search for lower states, in the DFT code, 9 runs (109 atoms): 379 to 3,912 s each on 16 vCPUs (AMD EPYC, Intel Xeon).", "rev-vdW-DF2 single point of a clean slab, with the search for lower states, in the DFT code (108 atoms): 572 s on 16 vCPUs (AMD EPYC).", "rev-vdW-DF2 states of a free atom in the DFT code (1 atoms): 228 s on 8 vCPUs (AMD EPYC 9755).", "r²SCAN+rVV10 single point of a clean slab, with the search for lower states, in the DFT code (108 atoms): 760 s on 16 vCPUs (AMD EPYC).", "r²SCAN+rVV10 states of a free atom in the DFT code (1 atoms): 98 s on 8 vCPUs (Intel Xeon).", "r²SCAN+rVV10 points that settle a minimum, and its search for lower states, in the DFT code (109 atoms): 797 s on 32 vCPUs (AMD EPYC).", "r²SCAN+rVV10 single points that steer the search in the DFT code, 10 runs (109 atoms): 14 to 30 s each on one H100.", "r²SCAN+rVV10 points that settle a saddle, and its search for lower states, in the DFT code, 4 runs (109 atoms): 58 to 133 s each on one H100.", "r²SCAN+rVV10 points that settle a minimum, and its search for lower states, in the DFT code (109 atoms): 76 s on one H100.", "RPBE relaxation of a clean slab, 2 runs (108 atoms): 69 to 677 s each on 16 vCPUs (AMD EPYC, Intel Xeon).", "RPBE single point of a clean slab, with the search for lower states, in the DFT code (108 atoms): 372 s on 16 vCPUs (AMD EPYC).", "RPBE states of a free atom in the DFT code (1 atoms): 128 s on 8 vCPUs (AMD EPYC 9755).", "RPBE points that settle a minimum, and its search for lower states, in the DFT code, 7 runs (109 atoms): 47 to 135 s each on one H100.", "RPBE single points that steer the search in the DFT code, 6 runs (109 atoms): 16 to 34 s each on one H100.", "RPBE points that settle a saddle, and its search for lower states, in the DFT code, 11 runs (109 atoms): 53 to 91 s each on one H100."]}